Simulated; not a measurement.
{"title": "The resistivity that dilute H adds to Mo3Si", "method": "Plane-wave PAW DFT in our DFT code, at 570 eV with a Fermi–Dirac smearing of 0.1 eV. In a small cell of 64 sites, r²SCAN relaxed each defect from one or more shaken starts with no symmetry, and the lowest end was searched for lower electronic and magnetic states in each functional but LAK, which is run without spin, and only where r²SCAN finds no moment. A moment that gains under 0.01 eV is dropped. That form, and up to two within 0.2 eV of it, were then relaxed with their symmetry held in a large cell of 216 sites at the crystal's own lattice, which chose between them. The resistivity is that of a lone defect in the infinite metal, to all orders in the large cell's self-consistent potential (on 3×3×3 k-points), and is averaged over its equivalent sites and orientations. One at.% is one defect for each 100 of the crystal's atoms. PBEsol, RPBE and LAK take the same structure, scaled to their own volume of the crystal. It's the cold, dilute limit, with no phonons, clusters or Kondo effect, and with no spin–orbit coupling unless that is named.", "our tests": "In our r²SCAN tests on about ten symmetric defects in six good metals, a denser mesh or a smearing of 0.04 eV changed the resistivity by at most 2%, and a cell of half the size by at most 4% (or 5% for one very weak scatterer). On 28 impurities' places, about twice as many fresh starts of the same kinds found nothing lower by more than about 0.01 eV, but other kinds of start often did. The functionals' spread is no bound on the error. Every guest between the sites also had a separate search, which began with it in a host atom's place. That found a lower form for about one in twelve, all in compounds, and their records give that form or tell of it. About half of all the guests between the sites also had a wider search in VASP, which led to a form lower than ours for about 4% of them, so some of the rest probably have one too. Where H, B, C, N, O, F, P, S, Cl or Ar stands for a host atom, it was also searched from farther off that site. That found a lower form or pair at about one site in five, as their records say. Other guests had that search only in a few roomy hosts. About 600 of the searched sites also had a wider search in VASP, which led to a still lower form or pair at about 4% of them, so some of the rest probably have one too.", "lab check": "This method passed its lab check on elemental metals. The main method differed from the measured residual resistivities of 67 solutes and vacancies, in 12 elemental metals, by 30% on average, where our limit for passing is 35%. The 6 vacancies were off by a factor of 1.6 on average (5 too high), and the 12 solutes in cobalt by a factor of 1.6 on average (11 too low). The worst was a magnetic solute, too low by a factor of 4.9 in r²SCAN, but within a quarter in three other functionals. The main method differed from 6 less certain values, among them Ru's only two, by a factor of 2.3 on average. We found no measurement for Rh, Ir or a compound.", "host": {"formula": "Mo3Si", "structure": "A15", "space group": "Pm-3n (223)", "a, b and c in r²SCAN, Å": [4.884, 4.884, 4.884]}, "defects": [{"defect": "H between the sites", "the added resistivity in the dilute limit, in µΩ·cm per at.%, as a mean over directions": {"r²SCAN": 1.15, "PBEsol": 1.13, "RPBE": 1.15, "LAK": 1.15}, "the methods' range, as % of their mean": 2, "that resistivity from the small cell, in r²SCAN": {"relaxed": 1.19}, "the relaxed defect, in r²SCAN": {"nearest atoms' distances from it, Å (and those of their sites in the perfect crystal)": ["4 Mo at 1.80 (1.73)"], "largest move of a host atom, Å": 0.07, "swelling of the crystal at a fixed number of sites, Å³, from the stress": 3.7, "Bader charge, e": -0.52, "host atoms' median Bader charges, e": {"Si": -0.61, "Mo": 0.21}}, "search": {"starts": 7, "of which ended in this form": 2, "next lowest ends, in r²SCAN": [{"eV higher, in the large cell": 0.12, "nearest atoms": {"Mo": 3, "Si": 1}, "shortest distance, Å": 1.82}, {"eV higher, in the large cell": 0.2, "nearest atoms": {"Si": 1, "Mo": 3}, "shortest distance, Å": 1.78}]}}, {"defect": "H bound to a vacancy on the Si site", "the added resistivity in the dilute limit, in µΩ·cm per at.%, as a mean over directions": {"r²SCAN": 4.98, "PBEsol": 5.05, "RPBE": 5.05, "LAK": 5.14}, "the methods' range, as % of their mean": 3, "that resistivity from the small cell, in r²SCAN": {"relaxed": 5.12, "with the host's atoms left on their sites": 5.07}, "the relaxed defect, in r²SCAN": {"nearest atoms' distances from it, Å (and those of their sites in the perfect crystal)": ["3 Mo at 1.97 (1.99)"], "largest move of a host atom, Å": 0.03, "distance from the site's middle, Å": 1.13, "swelling of the crystal at a fixed number of sites, Å³, from the stress": -2.9, "Bader charge, e": -0.38, "host atoms' median Bader charges, e": {"Si": -0.61, "Mo": 0.2}}, "search": {"starts": 10, "of which ended in this form": 6, "next lowest ends, in r²SCAN": [{"eV higher, in the small cell": 1.86, "nearest atoms": {"Mo": 4}, "shortest distance, Å": 1.82}, {"eV higher, in the small cell": 1.93, "nearest atoms": {"Mo": 4}, "shortest distance, Å": 1.79}]}}, {"defect": "H bound to a vacancy on the Mo site", "the added resistivity in the dilute limit, in µΩ·cm per at.%, as a mean over directions": {"r²SCAN": 19.4, "PBEsol": 20.0, "RPBE": 19.9, "LAK": 19.2}, "the methods' range, as % of their mean": 4, "that resistivity from the small cell, in r²SCAN": {"relaxed": 19.6, "with the host's atoms left on their sites": 21.6}, "the relaxed defect, in r²SCAN": {"nearest atoms' distances from it, Å (and those of their sites in the perfect crystal)": ["2 Mo at 1.88 (1.86)", "1 Mo at 1.89 (1.99)"], "largest move of a host atom, Å": 0.18, "distance from the site's middle, Å": 1.36, "swelling of the crystal at a fixed number of sites, Å³, from the stress": -4.1, "Bader charge, e": -0.4, "host atoms' median Bader charges, e": {"Si": -0.62, "Mo": 0.21}}, "search": {"starts": 6, "of which ended in this form": 5, "next lowest ends, in r²SCAN": [{"eV higher, in the small cell": 0.4, "nearest atoms": {"Mo": 2, "Si": 2}, "shortest distance, Å": 1.88}]}}], "where it sits": {"about": "Each place's energy over the lowest one's, in eV, with any host atom that it replaces returned to the crystal. Vibrations are left out, and this doesn't say how much dissolves. The energies depend on the host's chemical potentials, and are given at the two outer bounds, where one of its own point defects costs nothing. A compound that forms a second phase first can stop an eV or more short of either. A functional is left out if those defects lack it, or if in it they would form by themselves. A place that is lowest at both bounds is lowest at any composition, and otherwise these don't settle it.", "at the bound that is rich in Mo": {"between the sites": {"r²SCAN": 0.0, "PBEsol": 0.0, "RPBE": 0.0}, "bound to a vacancy on the Si site": {"r²SCAN": 0.21, "PBEsol": 0.24, "RPBE": 0.25}, "bound to a vacancy on the Mo site": {"r²SCAN": 1.56, "PBEsol": 1.63, "RPBE": 1.38}}, "at the bound that is rich in Si": {"between the sites": {"r²SCAN": 0.0, "PBEsol": 0.0, "RPBE": 0.0}, "bound to a vacancy on the Si site": {"r²SCAN": 3.14, "PBEsol": 3.03, "RPBE": 2.86}, "bound to a vacancy on the Mo site": {"r²SCAN": 0.59, "PBEsol": 0.7, "RPBE": 0.52}}, "halfway between those": {"between the sites": {"r²SCAN": 0.0, "PBEsol": 0.0, "RPBE": 0.0}, "bound to a vacancy on the Si site": {"r²SCAN": 1.67, "PBEsol": 1.63, "RPBE": 1.56}, "bound to a vacancy on the Mo site": {"r²SCAN": 1.08, "PBEsol": 1.16, "RPBE": 0.95}}}, "series": ["The resistivity of H between the sites in conductors for wiring", "The resistivity of foreign atoms between the sites of Mo3Si", "The resistivity of H in place of an atom in conductors for wiring", "The resistivity of foreign atoms on the Si site of Mo3Si", "The resistivity of foreign atoms on the Mo site of Mo3Si"], "structures, in r²SCAN": {"crystal": {"primitive vectors, Å": [[4.8844, 0.0, 0.0], [0.0, 4.8844, 0.0], [0.0, 0.0, 4.8844]], "atoms, Å": ["Si 0 0 0", "Si 2.4422 2.4422 2.4422", "Mo 2.4422 0 3.6633", "Mo 2.4422 0 1.2211", "Mo 0 1.2211 2.4422", "Mo 0 3.6633 2.4422", "Mo 1.2211 2.4422 0", "Mo 3.6633 2.4422 0"], "supercell, in primitive vectors": [[3, 0, 0], [0, 3, 0], [0, 0, 3]]}, "H between the sites": {"place in the crystal, Å": [0.0, 2.442, 1.221], "nearest atoms, from there": ["H 0 0 0", "Mo 0 -1.262 1.281", "Mo 0 1.262 1.281", "Mo 1.262 0 -1.281", "Mo -1.262 0 -1.281", "Si 0 -2.455 -1.232", "Si 2.455 0 1.232", "Si 0 2.455 -1.232", "Si -2.455 0 1.232", "Mo 2.443 -2.443 0", "Mo 2.443 2.443 0", "Mo -2.443 -2.443 0", "Mo -2.443 2.443 0", "Mo 1.222 0 3.678", "Mo 0 -1.222 -3.678", "Mo 0 1.222 -3.678", "Mo -1.222 0 3.678", "Mo 3.683 0 -1.226", "Mo 0 3.683 1.226", "Mo 0 -3.683 1.226", "Mo -3.683 0 -1.226"]}, "H bound to a vacancy on the Si site": {"place in the crystal, Å": [0.0, 0.0, 0.0], "nearest atoms, from there": ["H 0.655 0.655 0.655", "Mo -0.001 -1.21 -2.419", "Mo -2.419 -0.001 -1.21", "Mo -1.21 -2.419 -0.001", "Mo 2.425 0.003 1.207", "Mo 0.003 1.207 2.425", "Mo 1.207 2.425 0.003", "Mo -0.003 1.209 -2.427", "Mo 1.209 -2.427 -0.003", "Mo -2.427 -0.003 1.209", "Mo 2.428 -0.007 -1.223", "Mo -0.007 -1.223 2.428", "Mo -1.223 2.428 -0.007", "Si 2.438 2.441 -2.434", "Si 2.441 -2.434 2.438", "Si -2.434 2.438 2.441", "Si -2.44 -2.44 -2.44", "Si 2.439 -2.44 -2.441", "Si -2.441 2.439 -2.44", "Si -2.44 -2.441 2.439", "Si 2.449 2.449 2.449"]}, "H bound to a vacancy on the Mo site": {"place in the crystal, Å": [2.442, 0.0, 3.663], "nearest atoms, from there": ["H 0 1.105 0.793", "Mo 0 0.009 -2.262", "Mo 0 -0.038 2.293", "Si 0 -2.388 -1.177", "Si -2.417 -0.016 1.186", "Si 2.417 -0.016 1.186", "Si 0 2.42 -1.211", "Mo -2.446 -1.212 -1.227", "Mo 2.446 -1.212 -1.227", "Mo -1.218 -2.448 1.234", "Mo 1.218 -2.448 1.234", "Mo -1.243 2.443 1.221", "Mo 1.243 2.443 1.221", "Mo -2.456 1.224 -1.238", "Mo 2.456 1.224 -1.238", "Si -2.414 0.001 -3.653", "Si 2.414 0.001 -3.653", "Si 0 2.419 3.652", "Si 0 -2.432 3.667", "Mo -1.224 -2.444 -3.642", "Mo 1.224 -2.444 -3.642", "Mo -2.444 1.221 3.644", "Mo 2.444 1.221 3.644", "Mo -2.446 -1.228 3.65", "Mo 2.446 -1.228 3.65"]}}, "run_times": ["r²SCAN relaxation of the perfect crystal in our DFT code (8 atoms): 7 s on 8 vCPUs (AMD EPYC).", "r²SCAN relaxations from several starts, without symmetry, in our DFT code, 3 runs (64 to 65 atoms): 1,479 to 2,579 s each on 16 vCPUs (Intel Xeon, Intel Xeon 6975P-C, Intel Xeon Platinum 8488C).", "r²SCAN relaxation in our DFT code, 3 runs (216 to 217 atoms): 351 to 991 s each on 16 vCPUs (AMD EPYC, Intel Xeon, Intel Xeon 6975P-C).", "r²SCAN relaxation in our DFT code, in which at least one calculation stopped for want of memory, 3 runs: 205 to 361 s each on 16 vCPUs (AMD EPYC, AMD EPYC 9R45, Intel Xeon 6975P-C).", "r²SCAN relaxation in our DFT code, 3 runs (216 to 217 atoms): 22 to 39 s each on one H100.", "r²SCAN search for lower electronic states in our DFT code, 3 runs (64 to 65 atoms): 415 to 696 s each on 16 vCPUs (AMD EPYC, Intel Xeon).", "PBEsol stresses of the perfect crystal, for its volume, in our DFT code (8 atoms): 12 s on 8 vCPUs (AMD EPYC).", "PBEsol search for lower electronic states in our DFT code, 3 runs (64 to 65 atoms): 139 to 310 s each on 16 vCPUs (AMD EPYC, Intel Xeon, Intel Xeon 6975P-C).", "RPBE stresses of the perfect crystal, for its volume, in our DFT code (8 atoms): 12 s on 8 vCPUs (AMD EPYC).", "RPBE search for lower electronic states in our DFT code, 3 runs (64 to 65 atoms): 199 to 374 s each on 16 vCPUs (AMD EPYC, Intel Xeon).", "r²SCAN residual resistivity in our DFT code, 8 runs (64 to 217 atoms): 132 to 1,766 s each on 16 vCPUs (AMD EPYC, Intel Xeon, Intel Xeon 6975P-C, Intel Xeon Platinum 8488C).", "PBEsol residual resistivity in our DFT code, 3 runs (216 to 217 atoms): 975 to 1,273 s each on 16 vCPUs (Intel Xeon, Intel Xeon Platinum 8488C).", "RPBE residual resistivity in our DFT code, 2 runs (216 to 217 atoms): 325 to 358 s each on 16 vCPUs (AMD EPYC).", "LAK stresses of the perfect crystal, for its volume, in our DFT code (8 atoms): 23 s on 8 vCPUs (AMD EPYC).", "LAK residual resistivity in our DFT code, 2 runs (216 to 217 atoms): 387 to 1,745 s each on 16 vCPUs (AMD EPYC 9R45, Intel Xeon).", "r²SCAN single point on the perfect supercell in our DFT code, 2 runs (64 to 216 atoms): 10 to 45 s each on 16 vCPUs (AMD EPYC).", "PBEsol single point on the perfect supercell in our DFT code (216 atoms): 26 s on 16 vCPUs (AMD EPYC).", "RPBE single point on the perfect supercell in our DFT code (216 atoms): 36 s on 16 vCPUs (AMD EPYC).", "r²SCAN stresses of the perfect crystal, for its volume, in our DFT code (8 atoms): 22 s on 8 vCPUs (AMD EPYC).", "RPBE residual resistivity in our DFT code, in which at least one calculation stopped for want of memory: 918 s on 16 vCPUs (AMD EPYC 9755).", "RPBE residual resistivity in our DFT code (216 atoms): 28 s on one H100.", "LAK residual resistivity in our DFT code, in which at least one calculation stopped for want of memory: 939 s on 16 vCPUs (Intel Xeon).", "LAK residual resistivity in our DFT code (216 atoms): 41 s on one H100."]}